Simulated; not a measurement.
{"formula": "Co2MnSn", "space_group": "Fm-3m", "property": "relaxed structure and ground state", "method": {"name": "PBE", "program": "dft", "in_general": "The crystal is relaxed with density functional theory in a plane-wave PAW code, using PBE, a GGA functional, with spin. DFT starts from a learned potential's guess (PET-MAD or PET-OMat) where that lies near the starting structure, and from the starting structure too where the guess goes far. A few collinear magnetic orders are tried wherever a moment survives, and the relaxation keeps the starting symmetry unless such an order lowers it. All this is at 0 K, for perfectly ordered crystals, without zero-point energy, spin–orbit coupling, a Hubbard U or long-range dispersion forces."}, "structure": {"cell": {"a": 5.987}, "sites": [["Co", "8c", 0.25, 0.25, 0.25], ["Mn", "4a", 0, 0, 0], ["Sn", "4b", 0.5, 0.5, 0.5]], "relaxed_in": "PBE", "starting_structure": "a measured one from the Crystallography Open Database", "before_relaxation": {"space_group": "Fm-3m", "cell": {"a": 6.01}, "sites": [["Co", "8c", 0.25, 0.25, 0.25], ["Mn", "4a", 0, 0, 0], ["Sn", "4b", 0.5, 0.5, 0.5]]}}, "values": {"volume_Å3_per_atom": 13.42, "density_g_per_cm3": 9.02, "formation_energy_eV_per_atom": -0.084, "band_gap_eV": 0.0, "magnetic_order": "ferromagnetic", "net_spin_moment_μB_per_formula_unit": 5.04, "largest_atomic_spin_moment_μB": 3.15}, "measured": ["Measured at an unlisted temperature: a = 6.010 Å (Monatshefte für Chemie 107, 977, 1976; COD 1525316). The relaxed volume is 1.1% smaller."], "notes_on_the_results": {"notes": ["Relaxed Co₂MnSn: space group Fm-3m, 4 atoms in the primitive cell, 13.42 Å³ per atom, 9.02 g/cm³", "Neighbours: Co has 4 Sn at 2.59 Å, 4 Mn at 2.59 Å and 6 Co at 2.99 Å. Mn has 8 Co at 2.59 Å and 6 Sn at 2.99 Å. Sn has 8 Co at 2.59 Å and 6 Mn at 2.99 Å.", "Formation energy: −0.084 eV per atom, from ferromagnetic hcp Co (space group P6_3/mmc), α-Mn (space group I-43m, taken as ferrimagnetic, unlike the real metal) and grey Sn (space group Fd-3m).", "Magnetism: ferromagnetic, with a net moment of 5.04 μB per formula unit (μ₀M = 1.094 T). The moments within atomic spheres, whose radii are about 0.4 of each atom's shortest bond and so grow with it, are Co 1.00, Mn 3.15, Sn −0.04 μB.", "This is the lowest state found from eight collinear starts. On the structure relaxed from parallel spins, rougher runs with fewer k-points give the states these energies in meV per Co or Mn atom, by the share of Mn–Mn pairs that are opposed: parallel, 0; half at 4.23 Å and 2/3 at 5.99 Å, +101; 2/3 at 4.23 Å and none at 5.99 Å, +125; half at 4.23 Å and all at 5.99 Å, +125. With each relaxed and with the full k-points, the best other state of short period lies 111 meV per Co or Mn atom higher. An order that turns over less often, as with two layers up and two down, or unevenly, as with one spin in four, lies closer to parallel spins, at +101 meV per Co or Mn atom in the rougher runs, but isn't counted as the best other state. The list leaves out further states, from +147 up.", "Band gap (PBE): none, so it is a metal. The density of states at the Fermi level, averaged over about 0.1 eV, is 0.34 per eV per atom. Its spin polarisation is 76%, in favour of the majority spin. It isn't a half-metal: the minority spin has a gap of 0.42 eV, but the Fermi level lies 0.17 eV below it."]}, "run_times": {"this_calculation": ["PBE single point, 12 runs (spin-polarised): from 2 s (4 atoms, 6×6×6 k-mesh) to 43 s (16 atoms, 216 k-points, light settings) on 4 vCPUs, summing to 3.6 min.", "PBE relaxation, 5 runs (spin-polarised): from 6 s (4 atoms, 9×9×9 k-mesh, 3 steps) to 8.6 min (8 atoms, 392 k-points, 11 steps) on 4 vCPUs, summing to 9.8 min.", "PBE relaxation (8 atoms, 392 k-points, spin-polarised, 10 steps): 75 s on 16 vCPUs (AMD EPYC).", "PBE single point with band energies, 2 runs (4 atoms, 16×16×16 k-mesh, spin-polarised): 18 s (bands at 5 k-points) and 22 s (bands at 145 k-points) on 4 vCPUs (Intel Xeon).", "Together these used 76 vCPU-minutes."]}}